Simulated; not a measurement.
{"formula": "Mn2VAl", "space_group": "P4/mmm", "property": "plasma frequency and Fermi velocity", "method": {"name": "r²SCAN", "program": "The DFT code and BoltzTraP2 26.3.1", "known_error": "In our tests on 28 metals, its plasma frequencies missed the measured ones by 13% in the median and were mostly too high, most of all in the magnets Fe and FeSn, at 1.7 and 2.6 times the measured."}, "notes": ["BoltzTraP2 interpolated the bands from 324 irreducible k-points. The sums over the Fermi surface are at 300 K, without spin–orbit coupling. The plasma frequency is Drude's, unscreened. All electrons are taken to have one mean free path λ, which isn't calculated. Correlations that make electrons heavier are left out.", "These are the figures of the magnetic order that is given, and can change much with that order.", "The remaining notes are on the crystal's structure and ground state.", "r²SCAN can give a metal moments that are too large, or that the real one lacks, and can choose the wrong order.", "r²SCAN's large moments on Mn made several metals' volumes over 5% too large in our tests."], "structure": {"cell": {"a": 3.08, "c": 5.907}, "sites": [["Mn", "2g", 0, 0, 0.2418], ["V", "1c", 0.5, 0.5, 0], ["Al", "1d", 0.5, 0.5, 0.5]], "relaxed_in": "r²SCAN", "starting_structure": "a calculated one from the Open Quantum Materials Database"}, "values": {"plasma_frequency_eV": 4.43, "rms_fermi_velocity_1e5_m_per_s": 5.31, "resistivity_times_mean_free_path_1e-16_ohm_m2": 14.0, "lowest_plasma_frequency_eV": 4.25, "highest_plasma_frequency_eV": 4.52, "resistivity_times_mean_free_path_along_best_axis_1e-16_ohm_m2": 13.3, "resistivity_times_mean_free_path_along_worst_axis_1e-16_ohm_m2": 14.4, "spin_polarisation_of_current_percent": 62}, "ground_state": {"method": "r²SCAN", "program": "dft", "energy_above_hull_meV_per_atom": 47, "magnetic_order": "ferrimagnetic"}, "notes_on_the_results": {"notes": ["The plasma frequency is 4.52 eV in the ab plane and 4.25 along c, with a root mean square of 4.43.", "The resistivity times λ is 14.4 × 10⁻¹⁶ Ω m² in the ab plane and 13.3 along c, with a harmonic mean of 14.0.", "The mean plasma frequency is 3.98 eV for the majority spin and 1.94 eV for the minority spin, which add in squares. In these sums the two spins have 0.23 and 0.14 states per eV and atom, with root-mean-square velocities of 6.09 and 3.76 × 10⁵ m/s. With one relaxation time, the current's spin polarisation is 62%, in favour of the majority spin.", "The remaining notes are on the crystal's structure and ground state.", "The crystal lies 47 meV per atom above another structure of this formula, one from the Materials Project in space group Fm-3m."]}, "run_times": {"this_property": ["r²SCAN single point with band energies (4 atoms, 3,600 k-points, bands at 135 k-points, spin-polarised): 51 s on 4 vCPUs (Intel Xeon).", "r²SCAN single point with band energies, 2 runs (4 atoms, 3,600 k-points, spin-polarised): 7 s (bands at 324 k-points) and 9 s (bands at 320 k-points) on 16 vCPUs (AMD EPYC).", "BoltzTraP2, band interpolation and Boltzmann transport, 2 runs (4 atoms, 6 bands): 13 s (135 irreducible k-points) and 13 s (324 irreducible k-points) on 4 vCPUs (AMD EPYC).", "Together these used 9.4 vCPU-minutes."]}}